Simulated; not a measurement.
{"formula": "Na3SrEu2BiSb2", "space_group": "Amm2", "property": "refractive index and optical absorption", "method": {"name": "r²SCAN+rVV10 by independent particles, moved to HSE06's gap, without excitons, local fields, phonons or spin–orbit coupling", "program": "dft", "known_error": "In our test on PbTe, whose gap spin–orbit coupling nearly closes, this method falsely made it a solar cell of 28% efficiency."}, "notes": ["Spin–orbit coupling, which is left out, may change the gap and this spectrum.", "The onsets share the error of HSE06's gap. In our tests on three rock-salt chalcogenides of divalent europium, HSE06's gap was 1 to 1.5 eV narrower than the measured one, and we have no test on its other compounds.", "The remaining notes are on the crystal's structure and ground state.", "r²SCAN can make the volume of a compound of divalent Eu 5% too small.", "r²SCAN puts europium's filled 4f states too high, so the real gap may be much wider than r²SCAN's.", "The ground state's two gaps alone don't show whether spin–orbit coupling has inverted the bands.", "With spin–orbit coupling a gap in r²SCAN+rVV10 is usually too narrow, unless the bands are inverted, so it needn't be nearer the real one than the gap without.", "r²SCAN+rVV10 can choose the wrong magnetic order, or give one to a crystal that really has none."], "caution": "Some of these results are doubtful; see the notes after them.", "values": {"refractive_index_at_long_wavelengths": 2.95, "electronic_permittivity": 8.7, "refractive_index_at_589_nm": 3.16, "refractive_index_at_589_nm_by_polarisation": {"along a": 3.0, "along b": 3.36, "along c": 3.14}, "birefringence_at_long_wavelengths": 0.262, "birefringence_at_589_nm": 0.361, "abbe_number": null, "onset_of_direct_absorption_at_1_per_μm_eV": 1.16, "onset_above_band_gap_eV": 0.0, "onset_of_direct_absorption_at_10_per_μm_eV": 2.02, "direct_absorption_at_589_nm_per_μm": 13, "efficiency_of_an_ideal_solar_cell_0.5_μm_thick_by_direct_absorption_percent": 33.1}, "structure": {"cell": {"a": 4.834, "b": 14.19, "c": 8.126}, "sites": [["Na", "2a", 0, 0, 0], ["Na", "4d", 0, 0.122, 0.3667], ["Sr", "2b", 0.5, 0, 0.6695], ["Eu", "4e", 0.5, 0.2109, 0.0356], ["Bi", "2b", 0.5, 0, 0.2408], ["Sb", "4d", 0, 0.1686, 0.7465]], "relaxed_in": "r²SCAN+rVV10", "starting_structure": "a calculated one from the Open Quantum Materials Database"}, "ground_state": {"method": "r²SCAN+rVV10", "program": "dft", "energy_above_hull_meV_per_atom": 3, "magnetic_order": "antiferromagnetic", "kind_of_order_is_decided_in_this_method": false}, "notes_on_the_results": {"notes": ["Spin–orbit coupling takes much of r²SCAN+rVV10's gap, so this spectrum, which lacks it, may be far from the real one.", "Every transition is moved up by 0.97 eV, which makes the least direct gap 1.16 eV, as in HSE06. That is also its band gap.", "The transition across r²SCAN+rVV10's least direct gap is weak: its Kane energy 2|p|²/m is 0.50 eV, as a mean over polarisations (1.5 along a, 0.00 along b and 0.00 along c). The first transition at that point whose mean Kane energy is 1 eV or more lies 1.22 eV higher.", "Some polarisation reaches 1 per μm at 1.16 eV, and at 1.75 eV all of them do, a spread of 0.59 eV. By axis, it is first reached at 1.16 eV along a, 1.75 eV along b and 1.27 eV along c.", "Up to 8 eV, the mean ε₂, smoothed by 0.1 eV, has peaks of 3.4 at 1.3 eV, 3.2 at 2.1 eV and 16 at 4.1 eV.", "Light of 589 nm lies above the direct gap, so the index there is the real part of a complex one, which we haven't tested and which can change fast with the wavelength. The mean index doesn't rise from 656 nm to 486, where it is 3.23 and 3.16, so it has no Abbe number.", "The mean indices, the absorption, its onsets and the efficiency are from n and k averaged over the three principal polarisations, whose permittivities are the eigenvalues of the complex tensor. The electronic permittivity is the mean of those eigenvalues in the static limit, and so needn't be the mean index squared. At 589 nm the three polarisations have indices of 3.00, 3.14 and 3.36, and coefficients 4πk/λ of 8.9, 18 and 12 per μm. Where the polarisations differ much, a real film or powder can be far from their mean, depending on its grains' size and orientation.", "Sunlight (AM1.5G) offers 41.9 mA/cm² above the band gap of 1.16 eV, of which a film 500 nm thick on a mirror, with no reflection at its front, absorbs 41.4. With only the radiative loss of a perfect absorber with that gap, a film's efficiency would be 33.1%. That is as uncertain as the absorption near the edge.", "The shift exceeds the gap that it corrects, so the strength of the absorption near the edge is uncertain. Where that absorption is strong, the index is uncertain too, even at long wavelengths. In a magnet one shift for all transitions is crude, and those within an ion's own shell, which colour many such crystals, are missing. With Bi, spin–orbit coupling could lower the edge by anything from almost nothing to about 1.2 eV, and no value from this spectrum is corrected for that. If p, d or f levels of Bi and Sb form a band edge, spin–orbit coupling mixes them, which can brighten a weak or forbidden transition, though not one that parity forbids, and can shrink the spread between polarisations. r²SCAN+rVV10 misplaces the f levels of Eu, so the transitions from or to them are unreliable.", "The remaining notes are on the crystal's structure and ground state.", "The magnetic order is undecided, since the lowest states are too close to rank with confidence."]}, "run_times": {"this_property": ["HSE06 single point with band energies (18 atoms, 18 k-points, bands at 6 k-points, spin-polarised): 48 s on 16 vCPUs (AMD EPYC).", "r²SCAN+rVV10 single point with independent-particle optics (18 atoms, 162 k-points, 271 bands, k·p interpolation between the k-points, spin-polarised): 6.3 min on 16 vCPUs (Intel Xeon).", "r²SCAN+rVV10 single point with independent-particle optics (18 atoms, 162 k-points, 1 k-point for the optics, 82 empty bands, spin-polarised): 3.5 min on 16 vCPUs (Intel Xeon).", "Together these used 2.8 vCPU-hours."]}}